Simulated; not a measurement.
{"material": "amorphous Ho₂O₃ on monolayer MoS₂", "family": "amorphous insulators on monolayer channels", "design": {"channel": "MoS2", "host": "Ho", "guest": null, "share": 0.3, "nitrogen": 0}, "what": "one periodic stack of amorphous Ho₂O₃ and monolayer MoS₂, with two interfaces", "formula": "Ho42Mo12H8O67S24", "method": "A stack is periodic, with one perfect trigonal prismatic sheet of 12 formula units between the two faces of a film of the insulator. The film was melted and quenched alone by the learned potential PET-MAD, with every mass set to 25 u, and four hydrogens on each face, which extra anions balance (two H₂O in an oxide). Restraints kept it within 21 Å, the anions apart, and each hydrogen on an anion near its face. That potential, with D3's dispersion, laid the sheet on the film and set the stack's height. Then r²SCAN+rVV10 relaxed its atoms for up to about eight steps at Γ, and r²SCAN at one other k-point lined up the sheet and the film's middle by the potentials at their atoms. The insulator's edges are medians over 6 cells of the glass alone, which PET-MAD quenched and r²SCAN relaxed. They are from PBE0 with 1/ε∞ of exact exchange, in one snapshot of PET-MAD's zero-point and 300 K vibrations. The sheet is cut from the 2H crystal, as r²SCAN+rVV10 relaxes that. Its edges are the free sheet's in HSE06, each moved as spin–orbit coupling moves r²SCAN's. The code is our DFT code, but for the crystal, the spin–orbit shifts and the glass's ε∞, which are VASP's.", "check_against_measurements": {"summary": "This method failed its check, against 20 barriers for holes by photoemission on MoS₂ and WS₂ of one or more layers. A change of insulator was 1.31 eV off (root mean square), where 0.5 was allowed and predicting no change gives 1.28. The values were 1.0 eV off, and the worst, one each of TiO₂ and ZnO, 2.5 eV. Three changes of channel on silica were 0.95 eV off, against 0.57. Six conduction edges by internal photoemission were from 0.4 eV too low to 1.4 eV too high. These figures are from before hydrogen was tethered to the anions in the melt. The channel's gap, which the barrier for electrons subtracts, is unchecked, as are the density, the permittivity and the bonds.", "properties": {}}, "known_limit": "Where our DFT code holds a lanthanide's 4f shell in the core, it uses pslibrary's PAW files with an added f projector. That projector was set by agreement with VASP, so a repeat in VASP isn't wholly independent.", "caveats": ["The barriers rest on the dipoles of the film's faces, which the potential and the assumed amount of hydrogen set, and the standard errors leave that out. The potential feels no long-range field, and nothing keeps a film unpolarised. So a stack's barriers are for the film's middle, between faces whose own can differ by 2 eV. An insulator that is grown on a sheet may meet it quite differently, and its screening of the sheet's gap isn't included.", "A stack has a gap if r²SCAN gives it over 0.3 eV at its one k-point. The others are averaged in, and the mean is unsound if they are the majority.", "The learned potential treated Ho as Y. DFT has Ho with its 4f shell in the core, so the edges leave out any 4f levels.", "By our own rule, a cell is partly crystallised if its cations' strongest Bragg peak is over half a perfect crystal's. Glassy ones have 0.15 to 0.4 of it, and some lie between.", "The hybrid's gaps of these glasses can miss those of real films by about 2 eV either way. Silica's is 9.9 eV against a measured 8.9 (Afanas'ev and Stesmans, 2000).", "The quick quench leaves defects in some films, such as molecules of water, or silicon with under four anions."], "this_stack": {"electron_barrier_ev": 3.2, "hole_barrier_ev": -0.044, "r2scan_gap_at_one_k_point_ev": 1.04}, "mean_of_all_stacks": {"electron_barrier_ev": 3.129, "hole_barrier_ev": 0.026, "percent_with_a_gap": 100.0}, "partly_crystallised": false, "strongest_bragg_peak_of_the_cations": 0.273, "closest_pair_across_without_hydrogen": {"atoms": "S–O", "angstrom": 2.84}, "hydrogens_on_no_anion": 0, "oxygens_with_two_or_more_hydrogens": 0, "quench_ps": 14.4, "structure_from_learned_potential": {"lattice_angstrom": [[11.0, 0.0, 0.0], [-5.5, 9.526, 0.0], [0.0, 0.0, 23.247]], "sites_fractional": [["Mo", 0.1591, 0.6618, 0.0636], ["S", 0.8283, 0.3302, 0.9987], ["S", 0.8301, 0.331, 0.1321], ["Mo", 0.3276, 0.9976, 0.0642], ["S", 0.9917, 0.6651, 0.9985], ["S", 0.9958, 0.6655, 0.1307], ["Mo", 0.1626, 0.1629, 0.0649], ["S", 0.8272, 0.8311, 0.0], ["S", 0.8301, 0.8318, 0.1344], ["Mo", 0.3281, 0.4972, 0.0654], ["S", 0.9941, 0.1621, 0.9989], ["S", 0.999, 0.1654, 0.1322], ["Mo", 0.4932, 0.8284, 0.0658], ["S", 0.1609, 0.4951, 0.9977], ["S", 0.161, 0.4977, 0.1319], ["Mo", 0.4959, 0.3297, 0.0665], ["S", 0.1602, 0.9967, 0.9975], ["S", 0.1633, 0.9985, 0.1321], ["Mo", 0.662, 0.6642, 0.0673], ["S", 0.3307, 0.3313, 0.9992], ["S", 0.3274, 0.3303, 0.1325], ["Mo", 0.8292, 0.9972, 0.0674], ["S", 0.4965, 0.664, 0.9995], ["S", 0.4931, 0.6637, 0.1333], ["Mo", 0.661, 0.1636, 0.0662], ["S", 0.3282, 0.8294, 0.9977], ["S", 0.3242, 0.8278, 0.1294], ["Mo", 0.8282, 0.4972, 0.0659], ["S", 0.4968, 0.1653, 0.9984], ["S", 0.4937, 0.1616, 0.1327], ["Mo", 0.9955, 0.8327, 0.0657], ["S", 0.6618, 0.4982, 0.0007], ["S", 0.6624, 0.4965, 0.1337], ["Mo", 0.9957, 0.3299, 0.0653], ["S", 0.6616, 0.9954, 0.001], ["S", 0.6584, 0.9955, 0.133], ["O", 0.5884, 0.7806, 0.5622], ["Ho", 0.4431, 0.4062, 0.439], ["O", 0.6888, 0.9087, 0.3181], ["Ho", 0.7468, 0.7749, 0.505], ["O", 0.4778, 0.477, 0.3426], ["O", 0.2777, 0.4545, 0.8729], ["O", 0.5185, 0.2359, 0.7353], ["O", 0.6509, 0.3834, 0.868], ["O", 0.1381, 0.9503, 0.7254], ["Ho", 0.5167, 0.8329, 0.7387], ["O", 0.6047, 0.1661, 0.58], ["O", 0.5355, 0.0847, 0.3503], ["O", 0.5017, 0.6514, 0.6893], ["O", 0.0217, 0.5998, 0.6658], ["Ho", 0.1449, 0.2692, 0.5159], ["O", 0.7193, 0.8597, 0.785], ["O", 0.1344, 0.0785, 0.4844], ["O", 0.7591, 0.5304, 0.3592], ["Ho", 0.6721, 0.6957, 0.3568], ["O", 0.8816, 0.4639, 0.5339], ["Ho", 0.7919, 0.5255, 0.4581], ["O", 0.3723, 0.196, 0.3805], ["Ho", 0.2542, 0.2867, 0.3277], ["Ho", 0.9813, 0.6731, 0.3376], ["Ho", 0.2118, 0.8083, 0.6657], ["O", 0.1669, 0.531, 0.4983], ["Ho", 0.3085, 0.1613, 0.6829], ["O", 0.1429, 0.4174, 0.3076], ["Ho", 0.2982, 0.4741, 0.7418], ["Ho", 0.9221, 0.0001, 0.2793], ["O", 0.0088, 0.1732, 0.8393], ["Ho", 0.6141, 0.4843, 0.7147], ["Ho", 0.1328, 0.9662, 0.56], ["O", 0.5835, 0.3145, 0.4701], ["Ho", 0.1348, 0.0852, 0.8134], ["O", 0.3048, 0.7929, 0.7429], ["O", 0.3258, 0.0122, 0.6227], ["Ho", 0.4135, 0.5668, 0.6035], ["O", 0.0169, 0.5791, 0.2598], ["O", 0.2282, 0.3484, 0.4195], ["Ho", 0.6196, 0.0369, 0.2695], ["O", 0.8445, 0.1279, 0.2399], ["Ho", 0.6364, 0.8122, 0.8688], ["O", 0.8397, 0.307, 0.8146], ["Ho", 0.8679, 0.6249, 0.6059], ["O", 0.0428, 0.5932, 0.875], ["O", 0.4303, 0.7282, 0.8325], ["O", 0.9943, 0.1237, 0.3566], ["Ho", 0.4804, 0.9207, 0.5668], ["Ho", 0.0426, 0.3875, 0.8622], ["O", 0.6894, 0.2657, 0.2576], ["O", 0.3378, 0.1843, 0.8601], ["O", 0.8965, 0.0065, 0.7018], ["Ho", 0.9062, 0.8198, 0.7481], ["O", 0.8523, 0.2894, 0.3572], ["O", 0.6326, 0.6092, 0.4417], ["O", 0.0873, 0.7431, 0.5696], ["O", 0.8006, 0.8953, 0.4265], ["O", 0.7196, 0.4099, 0.6502], ["O", 0.207, 0.447, 0.6504], ["Ho", 0.6455, 0.1754, 0.6755], ["Ho", 0.4795, 0.4279, 0.871], ["Ho", 0.2402, 0.7456, 0.8298], ["O", 0.1466, 0.0681, 0.2859], ["O", 0.5988, 0.9546, 0.6519], ["O", 0.3803, 0.401, 0.531], ["O", 0.6153, 0.0559, 0.7593], ["Ho", 0.138, 0.7223, 0.4766], ["O", 0.0062, 0.5664, 0.4107], ["Ho", 0.5854, 0.1857, 0.8232], ["O", 0.4171, 0.2474, 0.2676], ["O", 0.6896, 0.0456, 0.8704], ["O", 0.3866, 0.9743, 0.8645], ["Ho", 0.7994, 0.2381, 0.5285], ["O", 0.9889, 0.8566, 0.8357], ["Ho", 0.303, 0.0186, 0.3123], ["O", 0.3154, 0.718, 0.6056], ["Ho", 0.8297, 0.1051, 0.7787], ["O", 0.3251, 0.9262, 0.4989], ["O", 0.4499, 0.3847, 0.6465], ["O", 0.1902, 0.2406, 0.736], ["Ho", 0.0247, 0.9598, 0.4085], ["O", 0.8919, 0.8089, 0.3248], ["O", 0.4692, 0.4641, 0.7836], ["Ho", 0.5999, 0.3231, 0.327], ["O", 0.6638, 0.639, 0.8876], ["O", 0.8298, 0.5842, 0.7715], ["Ho", 0.8425, 0.6013, 0.8642], ["O", 0.9826, 0.2752, 0.5785], ["Ho", 0.555, 0.3486, 0.5719], ["O", 0.3854, 0.912, 0.2549], ["O", 0.9377, 0.2215, 0.4639], ["O", 0.1667, 0.8652, 0.3773], ["O", 0.1641, 0.1536, 0.6059], ["O", 0.6957, 0.5629, 0.5461], ["Ho", 0.7776, 0.0733, 0.3989], ["O", 0.6347, 0.0541, 0.4741], ["Ho", 0.0942, 0.5215, 0.5876], ["O", 0.1304, 0.5038, 0.7817], ["Ho", 0.0583, 0.398, 0.4082], ["O", 0.9468, 0.7578, 0.466], ["Ho", 0.9101, 0.3359, 0.2689], ["O", 0.7742, 0.6928, 0.6752], ["Ho", 0.9306, 0.4599, 0.7394], ["Ho", 0.4669, 0.0903, 0.4413], ["Ho", 0.7352, 0.8546, 0.6403], ["O", 0.8963, 0.8612, 0.5793], ["Ho", 0.0395, 0.214, 0.6599], ["O", 0.8712, 0.2554, 0.6999], ["H", 0.3385, 0.8533, 0.2222], ["H", 0.4249, 0.2515, 0.2265], ["H", 0.2034, 0.5107, 0.2931], ["H", 0.0218, 0.6184, 0.2222], ["H", 0.331, 0.5548, 0.8628], ["H", 0.431, 0.9611, 0.8977], ["H", 0.3431, 0.1061, 0.878], ["H", 0.7534, 0.1038, 0.8999]]}, "structure_after_r2scan": {"lattice_angstrom": [[11.0, 0.0, 0.0], [-5.5, 9.526, 0.0], [0.0, 0.0, 23.247]], "sites_fractional": [["Mo", 0.103, 0.6332, 0.0607], ["S", 0.7694, 0.2996, 0.9947], ["S", 0.773, 0.3022, 0.1297], ["Mo", 0.2706, 0.9672, 0.0619], ["S", 0.9351, 0.6339, 0.9943], ["S", 0.9373, 0.6348, 0.128], ["Mo", 0.1047, 0.134, 0.0612], ["S", 0.7691, 0.8027, 0.9958], ["S", 0.7727, 0.8023, 0.1303], ["Mo", 0.2711, 0.4673, 0.0621], ["S", 0.9363, 0.133, 0.9943], ["S", 0.9406, 0.1354, 0.1288], ["Mo", 0.4368, 0.8003, 0.0634], ["S", 0.1043, 0.466, 0.9941], ["S", 0.1034, 0.4673, 0.1288], ["Mo", 0.4371, 0.3005, 0.0634], ["S", 0.105, 0.9677, 0.9938], ["S", 0.104, 0.968, 0.129], ["Mo", 0.6042, 0.6349, 0.0634], ["S", 0.2725, 0.3015, 0.9949], ["S", 0.2691, 0.3001, 0.1297], ["Mo", 0.7715, 0.9689, 0.0634], ["S", 0.439, 0.6354, 0.9955], ["S", 0.4363, 0.633, 0.1303], ["Mo", 0.6045, 0.1351, 0.0635], ["S", 0.2718, 0.8006, 0.9945], ["S", 0.2672, 0.7986, 0.1287], ["Mo", 0.7696, 0.4665, 0.062], ["S", 0.4389, 0.1353, 0.9957], ["S", 0.4362, 0.133, 0.1302], ["Mo", 0.9375, 0.8023, 0.0616], ["S", 0.602, 0.4675, 0.9962], ["S", 0.6048, 0.4674, 0.1304], ["Mo", 0.9371, 0.3, 0.0617], ["S", 0.6027, 0.9671, 0.9968], ["S", 0.6047, 0.9682, 0.1311], ["O", 0.6093, 0.7897, 0.5635], ["Ho", 0.4601, 0.4143, 0.4427], ["O", 0.7085, 0.9252, 0.3249], ["Ho", 0.7655, 0.7797, 0.5081], ["O", 0.4942, 0.4843, 0.3475], ["O", 0.2936, 0.4633, 0.8765], ["O", 0.5401, 0.2473, 0.7358], ["O", 0.668, 0.3936, 0.8665], ["O", 0.1571, 0.9719, 0.733], ["Ho", 0.5332, 0.844, 0.7347], ["O", 0.6195, 0.1746, 0.5808], ["O", 0.5461, 0.0972, 0.3537], ["O", 0.5222, 0.6622, 0.6874], ["O", 0.0427, 0.6069, 0.6646], ["Ho", 0.1629, 0.2733, 0.5184], ["O", 0.7331, 0.8633, 0.7766], ["O", 0.151, 0.0841, 0.4874], ["O", 0.7747, 0.541, 0.3617], ["Ho", 0.6897, 0.7049, 0.3615], ["O", 0.8992, 0.4718, 0.5355], ["Ho", 0.8099, 0.5336, 0.4597], ["O", 0.3843, 0.2033, 0.3842], ["Ho", 0.2672, 0.2937, 0.3341], ["Ho", 0.9945, 0.682, 0.34], ["Ho", 0.2351, 0.8115, 0.6605], ["O", 0.183, 0.546, 0.4973], ["Ho", 0.3251, 0.1711, 0.6842], ["O", 0.156, 0.4246, 0.314], ["Ho", 0.3199, 0.4874, 0.7386], ["Ho", 0.9382, 0.0129, 0.2868], ["O", 0.0228, 0.1853, 0.8372], ["Ho", 0.6338, 0.4943, 0.7142], ["Ho", 0.1467, 0.9735, 0.5629], ["O", 0.6008, 0.3248, 0.4716], ["Ho", 0.1481, 0.0957, 0.812], ["O", 0.3205, 0.7978, 0.7401], ["O", 0.3348, 0.0205, 0.6245], ["Ho", 0.4341, 0.5766, 0.6027], ["O", 0.0278, 0.5856, 0.2623], ["O", 0.2443, 0.3566, 0.4244], ["Ho", 0.6367, 0.0524, 0.2776], ["O", 0.8595, 0.1402, 0.2444], ["Ho", 0.6596, 0.816, 0.8604], ["O", 0.8544, 0.3139, 0.8129], ["Ho", 0.8871, 0.6323, 0.6067], ["O", 0.0607, 0.6056, 0.8714], ["O", 0.4499, 0.7357, 0.8292], ["O", 0.0135, 0.1302, 0.3632], ["Ho", 0.507, 0.9306, 0.5647], ["Ho", 0.0603, 0.3986, 0.8577], ["O", 0.7061, 0.2798, 0.2643], ["O", 0.3481, 0.1919, 0.8607], ["O", 0.9183, 0.0185, 0.7011], ["Ho", 0.9264, 0.831, 0.747], ["O", 0.8678, 0.2898, 0.3626], ["O", 0.6509, 0.6152, 0.4451], ["O", 0.1066, 0.7506, 0.5698], ["O", 0.8177, 0.8988, 0.4299], ["O", 0.7398, 0.4185, 0.6511], ["O", 0.2294, 0.4587, 0.6492], ["Ho", 0.664, 0.1852, 0.6752], ["Ho", 0.4951, 0.4345, 0.8681], ["Ho", 0.2628, 0.753, 0.8265], ["O", 0.1621, 0.0799, 0.2888], ["O", 0.6184, 0.965, 0.6512], ["O", 0.3972, 0.4076, 0.5335], ["O", 0.6338, 0.0642, 0.7582], ["Ho", 0.1566, 0.7342, 0.4771], ["O", 0.0194, 0.5748, 0.412], ["Ho", 0.6083, 0.1982, 0.8202], ["O", 0.4312, 0.2595, 0.2715], ["O", 0.7157, 0.0431, 0.8697], ["O", 0.4127, 0.9838, 0.8605], ["Ho", 0.8197, 0.2495, 0.5319], ["O", 0.9839, 0.8648, 0.8369], ["Ho", 0.318, 0.0303, 0.3162], ["O", 0.3376, 0.728, 0.6044], ["Ho", 0.8466, 0.1127, 0.7754], ["O", 0.3473, 0.933, 0.4996], ["O", 0.4689, 0.3939, 0.6478], ["O", 0.2103, 0.2562, 0.7361], ["Ho", 0.0409, 0.9636, 0.4127], ["O", 0.907, 0.819, 0.3282], ["O", 0.49, 0.4791, 0.7826], ["Ho", 0.609, 0.3358, 0.3316], ["O", 0.6773, 0.6426, 0.8882], ["O", 0.8504, 0.5944, 0.7701], ["Ho", 0.8603, 0.6133, 0.8612], ["O", 0.0038, 0.2886, 0.58], ["Ho", 0.574, 0.358, 0.5738], ["O", 0.4086, 0.9377, 0.2533], ["O", 0.9572, 0.2309, 0.4683], ["O", 0.1791, 0.8733, 0.3786], ["O", 0.1795, 0.1618, 0.6077], ["O", 0.714, 0.57, 0.5479], ["Ho", 0.7993, 0.08, 0.4056], ["O", 0.6533, 0.0627, 0.4779], ["Ho", 0.1137, 0.5299, 0.5862], ["O", 0.1491, 0.5118, 0.7794], ["Ho", 0.076, 0.4091, 0.4136], ["O", 0.9631, 0.7645, 0.4681], ["Ho", 0.9241, 0.3452, 0.2768], ["O", 0.7935, 0.6998, 0.6756], ["Ho", 0.9472, 0.4691, 0.7372], ["Ho", 0.4877, 0.1023, 0.4448], ["Ho", 0.7531, 0.8601, 0.6423], ["O", 0.9143, 0.8658, 0.5819], ["Ho", 0.0599, 0.2272, 0.6608], ["O", 0.8872, 0.2635, 0.6993], ["H", 0.3556, 0.868, 0.2247], ["H", 0.4379, 0.2581, 0.2304], ["H", 0.218, 0.518, 0.2997], ["H", 0.0235, 0.6194, 0.2246], ["H", 0.3484, 0.5623, 0.8649], ["H", 0.4702, 0.9684, 0.8877], ["H", 0.3613, 0.1156, 0.8752], ["H", 0.7928, 0.1043, 0.8943]]}, "definitions": "The barrier for holes is the channel's valence edge less the insulator's, and that for electrons is the insulator's conduction edge less the channel's. By our own rule, the glass's valence edge passes over one filled level for every 20 anions, which in oxides usually puts it 0.2 to 0.7 eV under the highest, and with nitrogen can put it further. Its conduction edge passes over up to as many empty levels that are spread over fewer than ten atoms.", "run_times": ["r²SCAN and HSE06 on the channel in our DFT code, 2 runs (3 to 12 atoms): 8 to 30 s each on 16 vCPUs (AMD EPYC, Intel Xeon).", "melt, quench and vibrations of the glass with PET-MAD, 6 runs (95 atoms): 888 to 1,069 s each on 4 vCPUs (Intel Xeon).", "r²SCAN relaxation of the glass in our DFT code, 6 runs (95 atoms): 86 to 418 s each on 16 vCPUs (AMD EPYC).", "levels of the glass in our DFT code, once with HSE06 and twice with dielectric-dependent PBE0, 6 runs (95 atoms): 182 to 625 s each on 16 vCPUs (AMD EPYC, Intel Xeon).", "melt and quench of the film with PET-MAD, 16 runs (117 atoms): 702 to 1,841 s each on 4 vCPUs (AMD EPYC, Intel Xeon).", "relaxation of the sheet on the film with PET-MAD and D3, 16 runs (153 atoms): 161 to 527 s each on 4 vCPUs (AMD EPYC, Intel Xeon).", "r²SCAN+rVV10 relaxation of the stack in our DFT code, 16 runs (153 atoms): 70 to 202 s each on 16 vCPUs (AMD EPYC, Intel Xeon)."]}